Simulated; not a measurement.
{"material": "α-FeSi₂ on GaAs(001)", "family": "semiconductors under one contact", "design": {"semiconductor": "GaAs", "face": "(001)", "contact": "alpha-FeSi2"}, "name": "α-FeSi₂ on GaAs(001)", "semiconductor": "GaAs", "semiconductor_face": "(001)", "contact": "alpha-FeSi2", "contact_structure": "tetragonal", "contact_space_group": "P4/mmm", "spin": "none, so any magnetic order is left out", "terminating_element": null, "segregated_element": null, "method": "Periodic cells of alternating semiconductor and contact, each with two interfaces and its own orientation of the contact, which takes the strain. The learned potential PET-MAD chose each cell's endings and arrangement. Our DFT code then relaxed all but the semiconductor's middle in r²SCAN (PAW, 480 eV). A barrier joins r²SCAN's Fermi level to the bulk's HSE06 band edges through the electrostatic potential in that middle, with spin–orbit coupling in the valence edge. It and the interface energy are means of the cell's two interfaces. The interface energy is against the bulk semiconductor and the strained contact, whose strain energy is the learned potential's, at the chemical potentials given, which are in the middle of any range that is left free, and against the pure element for any added atoms. That with no reservoir has each cell at the potentials that favour it least, of those that the two crystals allow. A relaxation has settled once its forces are under 0.12 eV/Å and the next step promises under 0.03 eV, or once they are under 0.35 eV/Å and two steps have gained under 0.03 eV.", "check_against_measurements": {"summary": "The calculated electron barriers were compared with 84 published values, for cleanly laid metals and a few silicides on 16 semiconductors, and their difference between two semiconductors under one contact was 0.42 eV off (root mean square), or 0.38 eV without two partly finished cases. Diamond, SiC, GaN and ZnO were then set aside, as their barriers had been 0.6 to 1.2 eV off in separate checks of changing the contact, and on the other eleven it was 0.30 eV off, against 0.58 eV for predicting none, with barriers that were 0.16 eV too low on average, and nearly 0.4 eV on ZnS, ZnTe and CdTe. The difference between two contacts on one III–V crystal was worse than predicting none, and so was that between two nitrides or other such compounds on Si or Ge. On Ge, counting a later comparison, six of the seven contacts that were calculated under 0.35 eV measure 0.49 to 0.60. The ordered alloys, InAs, GaSb, AlSb, AlP, BP, BAs, BeTe, CdSe, the polar faces of CdS, compound contacts on any of these but Si and Ge, hole barriers, interface energies and the effect of changing the face are unchecked.", "properties": {"electron barrier": {"bar": "missed, with an error in a change of 0.42 eV, against a bar of 0.40 and 1.50 for predicting no change, once two partly finished cases are counted", "least_change_taken_as_resolved": "0.45 eV"}}, "failed": {"a barrier's change between two contacts on one III–V crystal": "an error in a change of 0.22 eV, against a bar of 0.40 and 0.17 for predicting no change", "a barrier's change between two nitrides or other such compounds on Si or Ge": "an error in a change of 0.36 eV, against a bar of 0.40 and 0.26 for predicting no change"}}, "notes": ["with one cell, the barrier is that of the arrangement found, and another search could give a different one", "arsenic's chemical potential is against its layers as r²SCAN relaxed them, which lie much further apart than in grey arsenic", "every interface is clean and at 0 K; the search lets the outer 3 to 4 Å of each crystal mix, which for a reactive metal can take up most or all of the contact, as that may be only 11 Å thick", "the search is short and can miss the lowest arrangement, and the barriers have no image lowering or band bending", "the k-mesh is shifted to leave out the zone's centre, so states at a band's very edge aren't sampled; a negative barrier means that the Fermi level lies in the band, and its size is rough", "VASP supplied the band edges' small steps from the k-mesh to the true extrema, and the spin–orbit shift"], "caution": "Some of these results are doubtful; see the notes after them.", "electron_barrier_eV": 0.84, "hole_barrier_eV": 0.38, "hse06_band_gap_eV": 1.23, "interface_energy_J_per_m2": 2.04, "interface_energy_with_no_reservoir_J_per_m2": 2.58, "values_are": "means over the cells", "cells_without_a_result": 0, "barrier_standard_error_eV": 0.2, "barrier_standard_error_is": "from the difference between a cell's two interfaces", "chemical_potentials_against_the_elements_eV": {"Ga": -0.45, "As": -0.45, "Fe": -0.32, "Si": -0.16}, "cells": [{"contact_face": "(001)", "contact_strains_percent": [-0.4, -0.4], "area_angstrom2": 64.3, "formula": "As37Fe28Ga32Si43", "electron_barrier_eV": 0.84, "hole_barrier_eV": 0.38, "interface_energy_J_per_m2": 2.04, "rough_electron_barriers_at_the_semiconductors_upper_and_lower_faces_from_the_field_in_its_middle_eV": [1.04, 0.64], "k_mesh": [4, 4, 1], "largest_force_eV_per_angstrom": 0.042, "relaxation_settled": true, "thickest_mixed_layer_angstrom": 0.0, "contact_atoms": 71, "contact_atoms_over_3.6_angstrom_from_the_semiconductors": 47, "structure_from_the_learned_potential": {"lattice_angstrom": [[8.019, 0.0, 0.0], [0.0, 8.019, 0.0], [-1.317, -0.822, 37.999]], "species": ["Si", "Si", "Si", "Si", "Si", "Si", "Si", "Si", "Si", "Fe", "Fe", "Fe", "Fe", "Fe", "Fe", "Fe", "Fe", "Fe", "Si", "Si", "Si", "Si", "Si", "Si", "Si", "Fe", "As", "As", "As", "As", "Ga", "Ga", "Ga", "Ga", "As", "As", "As", "As", "Ga", "Ga", "Ga", "Ga", "As", "As", "As", "As", "Ga", "Ga", "Ga", "Ga", "As", "As", "As", "As", "Ga", "Ga", "Ga", "Ga", "As", "As", "As", "As", "Ga", "Ga", "Ga", "Ga", "As", "As", "As", "As", "Ga", "Ga", "Ga", "Ga", "As", "As", "As", "As", "Ga", "Ga", "Ga", "Ga", "As", "As", "As", "As", "Ga", "Ga", "Ga", "Ga", "As", "As", "As", "As", "As", "Fe", "Fe", "Fe", "Fe", "Fe", "Fe", "Fe", "Fe", "Fe", "Si", "Si", "Si", "Si", "Si", "Si", "Si", "Si", "Si", "Si", "Si", "Si", "Si", "Si", "Si", "Si", "Si", "Si", "Fe", "Fe", "Fe", "Fe", "Fe", "Fe", "Fe", "Fe", "Fe", "Si", "Si", "Si", "Si", "Si", "Si", "Si", "Si", "Si"], "cartesian_positions_angstrom": [[1.989, 0.119, -16.367], [7.285, 0.138, -16.331], [1.976, 5.489, -16.314], [4.673, 5.433, -16.293], [7.285, 2.841, -16.29], [4.674, 2.844, -16.281], [7.307, 5.468, -16.28], [1.994, 2.846, -16.273], [4.676, 0.156, -16.267], [0.63, 1.469, -15.144], [3.31, 1.474, -15.072], [3.33, 6.805, -15.071], [0.632, 6.849, -15.038], [5.977, 6.772, -14.982], [0.61, 4.164, -14.982], [3.337, 4.174, -14.953], [6.004, 1.516, -14.936], [5.996, 4.132, -14.672], [7.244, 0.14, -13.667], [2.118, 0.206, -13.663], [1.949, 5.563, -13.618], [4.486, 2.68, -13.589], [4.576, 5.593, -13.544], [7.549, 2.719, -13.539], [7.387, 5.556, -13.492], [0.676, 7.131, -12.37], [0.019, 1.506, -11.432], [4.134, 2.811, -11.225], [4.135, 5.299, -11.186], [7.804, 5.243, -11.158], [1.933, 6.169, -10.243], [1.963, 2.188, -10.013], [6.128, 2.032, -9.919], [6.015, 5.888, -9.716], [2.054, 0.079, -8.669], [1.965, 4.167, -8.563], [5.959, 8.01, -8.536], [6.049, 3.908, -8.317], [0.031, 0.014, -7.185], [3.964, -0.013, -7.1], [3.941, 3.978, -7.08], [0.063, 4.021, -7.013], [4.0, 6.0, -5.681], [3.987, 1.981, -5.666], [8.033, 6.061, -5.681], [8.041, 1.979, -5.678], [6.015, 2.005, -4.253], [6.015, 6.015, -4.253], [2.005, 2.005, -4.253], [2.005, 6.015, -4.253], [6.015, 4.01, -2.835], [6.015, 0.0, -2.835], [2.005, 4.01, -2.835], [2.005, 0.0, -2.835], [0.0, 0.0, -1.418], [0.0, 4.01, -1.418], [4.01, 0.0, -1.418], [4.01, 4.01, -1.418], [0.0, 2.005, 0.0], [0.0, 6.015, 0.0], [4.01, 2.005, 0.0], [4.01, 6.015, 0.0], [2.005, 6.015, 1.418], [2.005, 2.005, 1.418], [6.015, 6.015, 1.418], [6.015, 2.005, 1.418], [2.005, 0.0, 2.835], [2.005, 4.01, 2.835], [6.015, 0.0, 2.835], [6.015, 4.01, 2.835], [4.01, 4.01, 4.253], [4.01, 0.0, 4.253], [8.019, 4.01, 4.253], [8.019, 0.0, 4.253], [4.036, 6.006, 5.665], [4.068, 2.027, 5.68], [7.99, 6.022, 5.663], [7.958, 1.982, 5.68], [2.004, 2.009, 6.983], [2.002, 6.02, 7.042], [6.014, 6.019, 7.15], [6.012, 2.005, 7.257], [1.448, 3.981, 8.344], [2.552, 0.035, 8.346], [5.932, 4.091, 8.722], [6.092, 7.943, 8.725], [3.58, 3.9, 9.281], [0.422, 0.119, 9.291], [5.674, 7.326, 11.214], [6.344, 4.704, 11.212], [3.336, 1.866, 11.335], [0.665, 2.136, 11.336], [6.01, 2.003, 11.381], [3.272, 4.859, 11.503], [0.728, 7.168, 11.505], [4.652, 3.33, 12.876], [7.366, 0.675, 12.88], [1.964, 0.687, 12.912], [2.037, 3.321, 12.912], [7.345, 3.305, 12.937], [4.676, 0.702, 12.94], [7.346, 6.036, 12.944], [4.675, 5.992, 12.946], [2.0, 6.014, 13.019], [3.346, 7.357, 14.196], [0.656, 4.672, 14.194], [5.998, 4.674, 14.216], [6.025, 7.355, 14.22], [6.012, 2.005, 14.238], [3.336, 2.016, 14.242], [0.666, 1.994, 14.246], [3.358, 4.67, 14.277], [0.645, 7.361, 14.281], [0.661, 4.662, 16.562], [0.663, 1.994, 16.594], [0.66, 7.35, 16.605], [6.006, 4.666, 16.571], [6.009, 1.996, 16.585], [6.008, 7.345, 16.576], [3.34, 4.664, 16.598], [3.334, 1.998, 16.587], [3.339, 7.347, 16.565], [7.343, 3.334, 17.969], [7.343, 0.664, 17.983], [7.342, 6.002, 17.96], [4.674, 3.333, 17.971], [4.672, 0.662, 17.964], [4.673, 6.004, 17.974], [2.001, 3.332, 17.975], [2.004, 0.663, 17.98], [2.003, 6.004, 17.961], [0.661, 4.669, 19.343], [0.665, 2.009, 19.371], [0.664, 7.337, 19.326], [6.003, 4.666, 19.356], [5.997, 2.007, 19.358], [6.0, 7.34, 19.339], [3.342, 4.664, 19.354], [3.346, 2.005, 19.361], [3.345, 7.344, 19.366]]}, "structure_relaxed_in_r2scan": {"lattice_angstrom": [[8.019, 0.0, 0.0], [0.0, 8.019, 0.0], [-1.299, -0.868, 38.125]], "species": ["Si", "Si", "Si", "Si", "Si", "Si", "Si", "Si", "Si", "Fe", "Fe", "Fe", "Fe", "Fe", "Fe", "Fe", "Fe", "Fe", "Si", "Si", "Si", "Si", "Si", "Si", "Si", "Fe", "As", "As", "As", "As", "Ga", "Ga", "Ga", "Ga", "As", "As", "As", "As", "Ga", "Ga", "Ga", "Ga", "As", "As", "As", "As", "Ga", "Ga", "Ga", "Ga", "As", "As", "As", "As", "Ga", "Ga", "Ga", "Ga", "As", "As", "As", "As", "Ga", "Ga", "Ga", "Ga", "As", "As", "As", "As", "Ga", "Ga", "Ga", "Ga", "As", "As", "As", "As", "Ga", "Ga", "Ga", "Ga", "As", "As", "As", "As", "Ga", "Ga", "Ga", "Ga", "As", "As", "As", "As", "As", "Fe", "Fe", "Fe", "Fe", "Fe", "Fe", "Fe", "Fe", "Fe", "Si", "Si", "Si", "Si", "Si", "Si", "Si", "Si", "Si", "Si", "Si", "Si", "Si", "Si", "Si", "Si", "Si", "Si", "Fe", "Fe", "Fe", "Fe", "Fe", "Fe", "Fe", "Fe", "Fe", "Si", "Si", "Si", "Si", "Si", "Si", "Si", "Si", "Si"], "cartesian_positions_angstrom": [[1.971, 0.177, -16.427], [7.278, 0.209, -16.392], [1.966, 5.535, -16.383], [4.649, 5.483, -16.352], [7.265, 2.891, -16.347], [4.652, 2.896, -16.342], [7.289, 5.512, -16.346], [1.986, 2.894, -16.334], [4.656, 0.216, -16.33], [0.622, 1.523, -15.163], [3.29, 1.522, -15.122], [3.297, 6.861, -15.116], [0.622, 6.898, -15.119], [5.97, 6.83, -15.054], [0.599, 4.215, -15.037], [3.323, 4.23, -15.003], [5.989, 1.569, -14.994], [5.982, 4.189, -14.726], [7.247, 0.182, -13.746], [2.065, 0.246, -13.726], [1.917, 5.618, -13.691], [4.471, 2.732, -13.653], [4.562, 5.636, -13.618], [7.497, 2.784, -13.595], [7.386, 5.596, -13.58], [0.64, 7.164, -12.417], [-0.03, 1.531, -11.486], [4.113, 2.838, -11.276], [4.141, 5.327, -11.228], [7.89, 5.261, -11.198], [1.976, 6.045, -10.098], [1.947, 2.154, -10.079], [6.113, 2.068, -9.947], [6.073, 5.908, -9.763], [2.069, 0.064, -8.676], [1.96, 4.073, -8.521], [5.964, 8.034, -8.568], [6.043, 3.936, -8.343], [0.026, 0.011, -7.208], [3.99, -0.01, -7.112], [3.964, 3.97, -7.073], [0.034, 4.011, -7.001], [3.999, 6.005, -5.688], [3.992, 1.976, -5.664], [8.032, 6.065, -5.688], [8.039, 1.964, -5.678], [6.015, 2.005, -4.253], [6.015, 6.015, -4.253], [2.005, 2.005, -4.253], [2.005, 6.015, -4.253], [6.015, 4.01, -2.835], [6.015, 0.0, -2.835], [2.005, 4.01, -2.835], [2.005, 0.0, -2.835], [0.0, 0.0, -1.418], [0.0, 4.01, -1.418], [4.01, 0.0, -1.418], [4.01, 4.01, -1.418], [0.0, 2.005, 0.0], [0.0, 6.015, 0.0], [4.01, 2.005, 0.0], [4.01, 6.015, 0.0], [2.005, 6.015, 1.418], [2.005, 2.005, 1.418], [6.015, 6.015, 1.418], [6.015, 2.005, 1.418], [2.005, 0.0, 2.835], [2.005, 4.01, 2.835], [6.015, 0.0, 2.835], [6.015, 4.01, 2.835], [4.01, 4.01, 4.253], [4.01, 0.0, 4.253], [8.019, 4.01, 4.253], [8.019, 0.0, 4.253], [4.032, 6.004, 5.662], [4.062, 2.029, 5.678], [7.996, 6.025, 5.661], [7.966, 1.981, 5.678], [2.005, 2.004, 7.009], [2.004, 6.014, 7.055], [6.014, 6.015, 7.142], [6.013, 2.005, 7.246], [1.446, 3.99, 8.377], [2.562, 0.018, 8.377], [5.949, 4.082, 8.722], [6.08, 7.948, 8.723], [3.594, 3.902, 9.271], [0.416, 0.117, 9.276], [5.705, 7.329, 11.264], [6.316, 4.695, 11.265], [3.335, 1.824, 11.341], [0.665, 2.174, 11.345], [6.01, 2.003, 11.373], [3.277, 4.841, 11.53], [0.728, 7.182, 11.532], [4.657, 3.326, 12.895], [7.362, 0.676, 12.89], [1.952, 0.687, 12.934], [2.05, 3.315, 12.932], [7.341, 3.306, 12.974], [4.679, 0.697, 12.974], [7.34, 6.04, 12.977], [4.682, 5.982, 12.977], [2.0, 6.009, 13.033], [3.342, 7.349, 14.216], [0.659, 4.672, 14.215], [6.001, 4.666, 14.248], [6.02, 7.358, 14.248], [6.011, 2.0, 14.258], [3.334, 2.013, 14.264], [0.666, 1.989, 14.264], [3.357, 4.662, 14.303], [0.645, 7.361, 14.303], [0.661, 4.669, 16.592], [0.663, 2.005, 16.62], [0.665, 7.349, 16.632], [6.014, 4.674, 16.605], [6.011, 2.002, 16.613], [6.005, 7.35, 16.607], [3.338, 4.676, 16.63], [3.336, 1.997, 16.616], [3.34, 7.352, 16.594], [7.344, 3.338, 18.017], [7.344, 0.669, 18.018], [7.345, 6.009, 18.005], [4.674, 3.339, 18.004], [4.673, 0.668, 18.011], [4.674, 6.01, 18.019], [2.003, 3.338, 18.014], [2.003, 0.666, 18.02], [2.004, 6.01, 18.008], [0.664, 4.669, 19.4], [0.669, 2.011, 19.429], [0.665, 7.345, 19.385], [6.006, 4.668, 19.414], [5.998, 2.009, 19.416], [6.003, 7.348, 19.398], [3.342, 4.666, 19.414], [3.342, 2.006, 19.416], [3.344, 7.351, 19.428]]}}], "notes_on_the_results": {"notes": ["in cell 1 the two interfaces together are rich in the semiconductor's anions, as the search could choose among a face's endings and add atoms; a real contact with fewer to draw on could have another barrier", "the search could add or remove atoms at the chemical potentials given, as if from a reservoir, and the interface energy includes what that gained; had the two crystals been their only source, with pure elements left over, the same cells would give 2.58 J/m², or less if those elements reacted in turn", "the calculated gap is 0.2 to 0.4 eV narrower than the measured one"]}, "run_times": ["structure search with the learned potential PET-MAD, 3 runs (140 to 167 atoms): 832 to 1,237 s each on 16 vCPUs (AMD EPYC).", "r²SCAN relaxation in our DFT code (140 atoms): 212 s on 16 vCPUs (AMD EPYC).", "r²SCAN single point in our DFT code (140 atoms): 1,032 s on 16 vCPUs (AMD EPYC)."]}